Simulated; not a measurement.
{"molecule": "IrMe", "what": "The cross section and rate for the ionisation of methyliridium by electrons, with its polarisability, in the gas", "formula": "CH3Ir", "ligands": {"Me": "methyl"}, "about": "Each species is calculated as one molecule in vacuum, in its lowest form found. Molecules are chosen to fill series, and some have never been made.", "series": ["The ions of MMe, in the gas", "The ions of IrX, in the gas", "The ions of IrMeₙ, in the gas", "The ions of IrMeFₙ, in the gas", "The ions of IrMeClₙ, in the gas", "The ions of IrMe(CO)ₙ, in the gas"], "method": {"structure": "The lowest form found of the neutral, a triplet, from starts that the learned potential OrbMol-v2 proposed. It was relaxed in ωB97X-D3(BJ), in PySCF.", "cross_section": "The binary-encounter-Bethe (BEB) model of Kim and Rudd (Phys. Rev. A 50, 3954), a formula with no fitted constant, on the binding and kinetic energies of Hartree–Fock orbitals from PySCF 2.15.1. Those are in def2-TZVP. The level with the largest share (99%) of the orbital that ωB97X-D3(BJ)'s ion lacks is moved to ωB97M-V's vertical ionisation energy, as is any that lies above that, and the others keep Hartree–Fock's energies, which are often too deep. The rates depend strongly on those levels, so they're rougher than the peak. It's the total over all the ions that a collision gives, but leaves out excitation followed by autoionisation. Orbitals of like energies are listed together. Atoms beyond Ne have that basis uncontracted, and SBKJC core potentials, after Huo and Kim (Chem. Phys. Lett. 319, 576). Ionisation from those cores is left out.", "on_G₀W₀'s_levels": "The same sum, on ωB97X-D3(BJ)'s orbitals in that basis, with their binding energies from PySCF's G₀W₀ (density-fitted, by analytic continuation), and with no level moved. Each estimates a band of the photoelectron spectrum, without spin–orbit coupling, though beyond about 20 eV a real band often breaks up into satellites. Levels that DFT puts deeper than 40 eV only keep DFT's energies, and are marked so. A level's make-up is Löwdin's, in the free atoms' orbitals. Each spin has levels of its own, which only roughly stand for the ion's multiplets.", "dipole_and_polarisability": "ωB97M-V without its VV10 term, in PySCF, with all electrons in x2c-TZVPPall and diffuse functions. The polarisability is the electronic part alone, from the dipole in small static fields."}, "checks_against_measurements": ["On 1 measured peak cross section of a transition metal's compound, BEB on Hartree–Fock's levels is off by 0.30 Å² (2.0%), but that is too few to judge. BEB on G₀W₀'s levels is off by 9.7%.", "The rates, and the cross sections away from the peak, aren't checked.", "On 23 measured first photoelectron bands of transition metals' compounds (mostly closed shells), G₀W₀ is off by a mean of 0.25 eV (2.6%) and at most 0.7 eV, which passes the limit of 5% that was set beforehand. Their deeper levels aren't checked.", "On 16 measured polarisabilities (of hydrides, halides, three metallocenes and OsO4), ωB97M-V is off by a mean of 0.31 Å³ (3.6%), which passes the limit of 6% that was set beforehand, as do its trends. It had no case like this one, so this counts as unchecked."], "vertical_ionisation_energy_eV": {"ωB97M-V": 8.32, "PBE0-D3(BJ)": 8.23, "r²SCAN-D4": 8.32, "B2GP-PLYP-D3(BJ)": 8.37, "CCSD(T)": 8.35}, "Hartree–Fock_orbitals_[binding_eV,kinetic_eV,electrons]": [[7.4, 24.6, 1, "moved to the ionisation energy"], [8.9, 26.0, 1], [10.2, 57.0, 2], [11.5, 57.6, 2], [12.3, 38.8, 1], [12.3, 58.5, 2], [13.1, 47.1, 1], [15.1, 26.5, 2], [15.5, 29.8, 2], [25.0, 34.2, 2], [63.8, 60.6, 3], [68.1, 59.8, 3], [111.9, 46.0, 1], [115.0, 45.4, 1], [305.2, 435.9, 2]], "BEB_cross_section_Å²": {"10 eV": 0.317, "12 eV": 0.947, "15 eV": 2.24, "20 eV": 4.46, "30 eV": 7.21, "50 eV": 9.19, "70 eV": 9.48, "100 eV": 9.13, "200 eV": 7.22, "500 eV": 4.25, "1000 eV": 2.58}, "its_peak": {"eV": 69, "Å²": 9.48}, "BEB_rate_coefficient_for_Maxwellian_electrons_m³_per_s": {"kT = 2 eV": {"value": 4.9e-16, "with_the_methods'_highest_and_lowest_ionisation_energies": [4.8e-16, 5e-16]}, "kT = 3 eV": {"value": 3.2e-15, "with_the_methods'_highest_and_lowest_ionisation_energies": [3.2e-15, 3.2e-15]}, "kT = 5 eV": {"value": 1.7e-14, "with_the_methods'_highest_and_lowest_ionisation_energies": [1.7e-14, 1.7e-14]}, "kT = 10 eV": {"value": 7.7e-14, "with_the_methods'_highest_and_lowest_ionisation_energies": [7.6e-14, 7.7e-14]}}, "on_G₀W₀'s_levels": {"G₀W₀_levels_[binding_eV,kinetic_eV,electrons,make-up]": [[7.9, 28.0, 1, "59% Ir 6s, 32% Ir 5d"], [8.7, 56.3, 2, "95% Ir 5d"], [8.9, 28.3, 1, "58% Ir 6s, 28% Ir 5d"], [9.7, 57.0, 2, "93% Ir 5d"], [10.3, 58.3, 2, "95% Ir 5d"], [11.6, 40.6, 1, "51% C 2p, 38% Ir 5d"], [12.1, 43.4, 1, "47% Ir 5d, 43% C 2p"], [14.4, 27.5, 4, "55% C 2p, 33% H 1s"], [22.1, 35.1, 2, "53% C 2s, 39% H 1s"], [58.2, 60.9, 3, "100% Ir 5p", "DFT's"], [60.0, 60.6, 3, "100% Ir 5p", "DFT's"], [102.3, 46.8, 2, "99% Ir 5s", "DFT's"], [279.5, 435.5, 2, "99% C 1s", "DFT's"]], "BEB_cross_section_Å²": {"8 eV": 0.0178, "10 eV": 0.568, "12 eV": 1.61, "15 eV": 3.29, "20 eV": 5.84, "30 eV": 8.88, "50 eV": 10.9, "70 eV": 11.1, "100 eV": 10.6, "200 eV": 8.31, "500 eV": 4.85, "1000 eV": 2.93}, "its_peak": {"eV": 66, "Å²": 11.2}, "BEB_rate_coefficient_for_Maxwellian_electrons_m³_per_s": {"kT = 2 eV": 7.8e-16, "kT = 3 eV": 4.7e-15, "kT = 5 eV": 2.4e-14, "kT = 10 eV": 9.7e-14}, "agreement": "Its first level, at 7.86 eV, is 6% below ωB97M-V's vertical ionisation energy. Its peak is 18% above that on Hartree–Fock's levels, and its rate at kT = 3 eV is 48% above theirs."}, "in_ωB97M-V": {"dipole_moment_D": 0.58, "mean_polarisability_Å³": 8.91}, "atoms_in_ωB97X-D3(BJ)_Å": "Ir 0.000 0.000 0.000; C -0.573 1.162 -1.515; H -1.553 1.590 -1.283; H -0.634 0.555 -2.424; H 0.164 1.961 -1.647", "run_times": ["ωB97X-D3(BJ) relaxations of a neutral species, with its vibrations, and its single points in four functionals and with spin–orbit coupling, and its ions at that structure, its Hartree–Fock orbitals and its dipole in small fields, in PySCF (5 atoms): 601 s on 4 vCPUs (AMD EPYC).", "ωB97X-D3(BJ) single points of a neutral and its cation, with the neutral's Hartree–Fock orbitals and G0W0 levels, in PySCF (5 atoms): 16 s on 4 vCPUs (AMD EPYC)."]}